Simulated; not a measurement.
{"formula": "La7GeBi2N2", "space_group": "I4/mmm", "property": "plasma frequency and Fermi velocity", "method": {"name": "r²SCAN+rVV10", "program": "The DFT code and BoltzTraP2 26.3.1", "known_error": "In our tests on 28 metals, its plasma frequencies missed the measured ones by 13% in the median and were mostly too high, most of all in the magnets Fe and FeSn, at 1.7 and 2.6 times the measured."}, "notes": ["BoltzTraP2 interpolated the bands from 198 irreducible k-points. The sums over the Fermi surface are at 300 K, without spin–orbit coupling. The plasma frequency is Drude's, unscreened. All electrons are taken to have one mean free path λ, which isn't calculated. Correlations that make electrons heavier are left out."], "values": {"plasma_frequency_eV": 3.14, "rms_fermi_velocity_1e5_m_per_s": 3.7, "resistivity_times_mean_free_path_1e-16_ohm_m2": 19.9, "lowest_plasma_frequency_eV": 1.48, "highest_plasma_frequency_eV": 3.7, "resistivity_times_mean_free_path_along_best_axis_1e-16_ohm_m2": 14.6, "resistivity_times_mean_free_path_along_worst_axis_1e-16_ohm_m2": 75.6}, "structure": {"cell": {"a": 4.997, "c": 26.713}, "sites": [["La", "2a", 0, 0, 0], ["La", "4e", 0, 0, 0.1907], ["La", "8g", 0, 0.5, 0.0867], ["Ge", "2b", 0, 0, 0.5], ["Bi", "4e", 0, 0, 0.3189], ["N", "4e", 0, 0, 0.1001]], "relaxed_in": "r²SCAN+rVV10", "starting_structure": "a calculated one from the Alexandria database"}, "ground_state": {"method": "r²SCAN+rVV10", "program": "dft", "energy_above_hull_meV_per_atom": 30, "magnetic_order": "none"}, "notes_on_the_results": {"notes": ["The plasma frequency is 3.70 eV in the ab plane and 1.48 along c, with a root mean square of 3.14. On their own k-mesh, these sums have 0.76 states per eV and atom at the Fermi level.", "The resistivity times λ is 14.6 × 10⁻¹⁶ Ω m² in the ab plane and 75.6 along c, with a harmonic mean of 19.9."]}, "run_times": {"this_property": ["r²SCAN+rVV10 single point with band energies, 5 runs (12 atoms, 128 k-points): from 11 s (bands at 35 k-points) to 46 s (bands at 320 k-points) on 16 vCPUs (AMD EPYC), summing to 2.4 min.", "BoltzTraP2, band interpolation and Boltzmann transport, 3 runs (12 atoms, 8 bands): from 2 s (72 irreducible k-points) to 3 s (198 irreducible k-points) on 4 vCPUs (AMD EPYC), summing to 8 s.", "Together these used 39 vCPU-minutes."]}}